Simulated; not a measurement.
{"formula": "LiSi2O2(AsO4)", "space_group": "C2/c", "property": "relaxed structure and formation energy", "method": {"name": "r²SCAN", "program": "dft", "known_error": "On oxides and halides in our tests, it missed measured formation enthalpies by 0.07 eV per atom and volumes by 1% on average. Its competing phases and elements may have used any of our builds. Put on one zero, their energies agreed within 0.13 meV per atom in nine of ten, but about one magnetic run in fifty ended in another state."}, "notes": ["A learned potential took the relaxation's first steps, and DFT finished it. No distortion of lower symmetry was looked for, except any that an order of spins or orbitals brings, so the crystal may be unstable against one.", "The hull is built from a list of measured and predicted phases of these elements, in the same method. Most of those were relaxed by a learned potential and then loosely by DFT, which in a few left the potential's cell as it was.", "A label such as O1 counts that element's sites, in the structure's order.", "Our list of phases has no other structure of this formula, so none was compared.", "The gap in r²SCAN is typically 20 to 30% too narrow, by our tests."], "structure": {"cell": {"a": 9.836, "b": 8.809, "c": 5.257, "beta": 107.16}, "sites": [["Li", "4e", 0, 0.1116, 0.25], ["Si", "8f", 0.2171, 0.404, 0.2373], ["As", "4e", 0, 0.7408, 0.25], ["O", "8f", 0.1077, 0.1142, 0.6562], ["O", "8f", 0.1324, 0.2486, 0.1394], ["O", "8f", 0.1763, 0.4744, 0.4916]], "relaxed_in": "r²SCAN", "before_relaxation": {"source": "a calculated one from the Alexandria database", "space_group": "C2/c", "cell": {"a": 10.006, "b": 8.998, "c": 5.322, "beta": 107.59}, "sites": [["Li", "4e", 0, 0.1148, 0.25], ["Si", "8f", 0.2188, 0.4045, 0.2345], ["As", "4e", 0, 0.7393, 0.25], ["O", "8f", 0.1072, 0.1151, 0.6549], ["O", "8f", 0.1324, 0.2517, 0.1396], ["O", "8f", 0.1782, 0.4775, 0.4853]]}}, "values": {"formation_energy_eV_per_atom": -2.456, "energy_above_hull_meV_per_atom": 54, "cohesive_energy_eV_per_atom": 5.54, "band_gap_eV": 4.71, "gap_is_direct": false, "least_direct_gap_eV": 4.73, "density_g_per_cm3": 3.57, "volume_Å3_per_atom": 10.88, "magnetic_order": "none", "dimensions_of_bonding": 3, "is_polar": false, "nearest_neighbours_Å": {"Si–O": 1.61, "As–O": 1.82, "Li–O": 1.98}, "neighbours": {"Li": "6 O (2 at 1.98, 2 at 2.09 and 2 at 2.37 Å) [LiO₆ octahedron, uneven bonds, angles 66 to 105°]", "Si": "4 O (1 at 1.61, 2 at 1.63 and 1 at 1.66 Å) [SiO₄ tetrahedron, angles 104 to 115°]", "As": "4 O (2 at 1.82 and 2 at 2.08 Å, the nearest two 91° apart)", "O1": "1 Si at 1.66 Å, 1 As at 1.82 Å (Si–O–As 127°) and 2 Li at 2.09 and 2.37 Å", "O2": "1 Si at 1.61 Å, 1 Li at 1.98 Å and 1 As at 2.08 Å", "O3": "2 Si at 1.63 Å (147° apart)"}, "shortest_distances_of_other_pairs_Å": {"Si–Si": 3.13, "Li–Si": 3.26, "Li–Li": 3.28}, "lowest_mixture_of_other_formulas": [{"formula": "SiO2", "space_group": "P3_221", "share_of_atoms": 0.6, "formation_energy_eV_per_atom": -3.021, "structure_is_from": "the Materials Project"}, {"formula": "LiAsO2", "space_group": "P2_1", "share_of_atoms": 0.4, "formation_energy_eV_per_atom": -1.744, "structure_is_from": "our own calculations"}], "energy_above_that_mixture_meV_per_atom": 54}, "notes_on_the_results": {"notes": ["Through its 6 O, Li shares edges with 2 Li and 3 As, and corners with 6 Si. Through its 4 O, Si shares corners with 3 Li, 2 Si (Si–O–Si 147°) and 2 As. Through its 4 O, As shares edges with 3 Li, and corners with 4 Si.", "The formation energy is relative to bcc Li, diamond Si, black As (not its usual form) and O₂ molecules.", "No moments survive from a start with parallel spins.", "The band gap is indirect, from a point near k = (0.56, 0, 0.22) to the zone-boundary point k = (1, 0, 0). The least direct gap lies at the zone-boundary point k = (1, 0, 0). Here k is in the reciprocal axes of the conventional cell."]}, "run_times": {"relaxation_and_ground_state": ["The learned potential PET-MAD, first guess at the structure, which DFT may not use (20 atoms): 18 s on 4 vCPUs (AMD EPYC).", "r²SCAN single point (20 atoms, 45 k-points, spin-polarised): 23 s on 4 vCPUs (Intel Xeon).", "r²SCAN single point (20 atoms, 175 k-points): 11 s on 16 vCPUs (Intel Xeon).", "r²SCAN relaxation (20 atoms, 45 k-points, 7 steps): 12 s on 16 vCPUs (Intel Xeon).", "r²SCAN single point with band energies (20 atoms, 45 k-points, bands at 107 k-points): 11 s on 16 vCPUs (Intel Xeon).", "r²SCAN single point with band energies (20 atoms, 45 k-points, bands at 15 k-points): 22 s on 4 vCPUs (Intel Xeon).", "Together these used 13 vCPU-minutes."]}}